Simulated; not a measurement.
{"formula": "Ba2LaGeSe5", "space_group": "Cmc2_1", "property": "Bader charges", "method": {"name": "r²SCAN+rVV10, with Bader's analysis of the density", "program": "our DFT code", "known_error": "In our tests on over 100 crystals, our DFT code's and VASP's mean charges of an element differed by 0.01 e in the median, and by about 0.3 e at most, in perchlorates, where our DFT code's match a calculation with all the electrons."}, "notes": ["Sites are numbered by element in the order of the structure's list, and are given only where an element's atoms differ by 0.05 e or more.", "A Bader charge is not an oxidation state: in a salt it's usually smaller, and in an alloy it also counts how the atoms share the space.", "Our own script averages the atoms' charges, and gives any maximum of the density on a bond between two like atoms of a non-metal or metalloid to those atoms.", "Electrons between the atoms, as in an electride, count as an atom's unless the density has a maximum there."], "values": {"mean_charges_e": {"Ba": 1.47, "La": 1.83, "Ge": 0.76, "Se": -1.11}, "charges_of_unlike_sites_e": {"Se1": -0.8, "Se2": -1.3, "Se3": -1.1, "Se4": -1.32, "Se5": -1.0}, "mean_basin_volumes_Å3": {"Ba": 27.5, "La": 22.4, "Ge": 18.0, "Se": 36.1}}, "structure": {"cell": {"a": 4.541, "b": 18.652, "c": 13.04}, "sites": [["Ba", "4a", 0, 0.1172, 0], ["Ba", "4a", 0, 0.1231, 0.3526], ["La", "4a", 0, 0.2007, 0.659], ["Ge", "4a", 0, 0.4489, 0.2575], ["Se", "4a", 0, 0.0336, 0.68], ["Se", "4a", 0, 0.2993, 0.0114], ["Se", "4a", 0, 0.3208, 0.3182], ["Se", "4a", 0, 0.3542, 0.676], ["Se", "4a", 0, 0.4965, 0.9229]], "relaxed_in": "r²SCAN+rVV10", "starting_structure": "a calculated one from the Alexandria database"}, "ground_state": {"method": "r²SCAN+rVV10", "program": "our DFT code", "energy_above_hull_meV_per_atom": 39, "magnetic_order": "none"}, "run_times": {"this_property": ["Our DFT code, r²SCAN+rVV10 single point with Bader charges (18 atoms, 180 k-points): 68 s on 16 vCPUs (AMD EPYC)."]}}